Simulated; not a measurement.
{"formula": "C22H27Cl2NSn", "space_group": "C2", "property": "spin–orbit splittings at the band edges", "method": {"name": "r²SCAN with spin–orbit coupling", "program": "dft", "known_error": "In our tests on 11 semiconductors with no atom heavier than tellurium, r²SCAN's split-off energies were typically 5% under the measured ones (in Carrier and Wei, arXiv:cond-mat/0403409), while its gaps are usually too narrow, and its spin splittings have had only one test against measurement (Sakano et al., arXiv:1205.3005)."}, "notes": ["The bands, and so the gap, were made self-consistent with spin–orbit coupling, with no atom moved.", "Coordinates of k are in the reciprocal axes of the conventional cell.", "The remaining notes are on the crystal's structure and ground state.", "In a crystal of molecules, the gap in r²SCAN+rVV10 was typically 35 to 45% narrower than by G₀W₀ in our tests."], "structure": {"cell": {"a": 14.344, "b": 9.62, "c": 10.13, "beta": 131.44}, "sites": [["N", "2a", 0, 0.0129, 0], ["H", "2b", 0, 0.0587, 0.5], ["H", "4c", 0.0016, 0.1659, 0.1509], ["H", "4c", 0.0408, 0.8597, 0.8961], ["H", "4c", 0.0403, 0.4673, 0.8536], ["H", "4c", 0.1164, 0.0324, 0.2747], ["H", "4c", 0.1349, 0.1658, 0.1708], ["H", "4c", 0.1391, 0.8585, 0.1308], ["H", "4c", 0.1594, 0.4437, 0.5215], ["H", "4c", 0.1307, 0.5474, 0.1514], ["H", "4c", 0.164, 0.1892, 0.5319], ["H", "4c", 0.1418, 0.2757, 0.8255], ["H", "4c", 0.1574, 0.9909, 0.0257], ["H", "4c", 0.1682, 0.6662, 0.9095], ["H", "4c", 0.1842, 0.9325, 0.5845], ["Sn", "2b", 0, 0.6874, 0.5], ["C", "2b", 0, 0.1714, 0.5], ["C", "2b", 0, 0.463, 0.5], ["C", "4c", 0.0683, 0.1013, 0.1612], ["C", "4c", 0.0901, 0.3887, 0.5143], ["C", "4c", 0.0912, 0.2439, 0.5166], ["C", "4c", 0.0913, 0.9236, 0.0141], ["C", "4c", 0.1236, 0.4186, 0.9706], ["C", "4c", 0.1613, 0.7923, 0.7273], ["C", "4c", 0.1741, 0.4636, 0.137], ["C", "4c", 0.1804, 0.3109, 0.9549], ["C", "4c", 0.2124, 0.7486, 0.8949], ["C", "4c", 0.2198, 0.8997, 0.7131], ["Cl", "4c", 0.1039, 0.6958, 0.3644]], "relaxed_in": "r²SCAN+rVV10", "starting_structure": "a measured one from the Crystallography Open Database"}, "values": {"r²SCAN_gap_without_the_coupling_eV": 4.47, "r²SCAN_gap_with_the_coupling_eV": 4.46, "valence_top_at": "near k = (0.12, 0.12, 0.29)", "conduction_bottom_at": "near k = (0.83, 0, −0.08)", "valence_spin_splitting_meV": 10, "conduction_spin_splitting_meV": 9, "conduction_spin_splitting_coefficient_α_eV_Å": "under 0.05"}, "ground_state": {"method": "r²SCAN+rVV10", "program": "dft", "energy_above_hull_meV_per_atom": 161, "magnetic_order": "none"}, "notes_on_the_results": {"notes": ["Without the coupling, neither edge is a threefold level that lies clear of the other bands, so no split-off energy is given.", "Spins at the valence edge: the band's two branches lie 10 meV apart. The edge lies 0.158 Å⁻¹ from the zone-boundary point k = (0, 0, 0.5), where time reversal makes them meet, and 20 meV higher than the band there. That is more than the splitting, so the edge has been moved by something else, and no linear coefficient describes it. Close to that point the band's branches part by 2αk, with α of 0.12 eV Å roughly along [1 0 2] and next to nothing across it, which doesn't count as the edge's.", "Spins at the conduction edge: the band's two branches lie 8.9 meV apart. The edge lies 0.152 Å⁻¹ from the zone-boundary point k = (1, 0, 0), where time reversal makes them meet, and 4.2 meV lower than the band there. Near that point they have no splitting that is linear in k, or one with a coefficient under 0.05 eV Å. The fit gives about 0.041, which is too small to be resolved here.", "The remaining notes are on the crystal's structure and ground state.", "Its volume ends 6% smaller than in the measured structure from which it began. The calculation leaves out thermal and zero-point expansion."]}, "run_times": {"this_property": ["r²SCAN single point, 2 runs (53 atoms): 10 s (24 k-points) and 18 s (72 k-points) on 16 vCPUs (AMD EPYC).", "r²SCAN single point with band energies, 3 runs (53 atoms, 24 k-points): from 11 s (bands at 15 k-points) to 19 s (bands at 47 k-points) on 16 vCPUs (AMD EPYC), summing to 44 s.", "r²SCAN+SOC single point with band energies (53 atoms, 24 k-points, with a search for the band edges over many further k-points): 85 s on 16 vCPUs (AMD EPYC).", "Together these used 42 vCPU-minutes."]}}